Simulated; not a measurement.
{"material": "amorphous SiO₂/largely crystalline HfO₂ with an oxide layer of 75% Sn and 25% Nd", "family": "dipole layers between amorphous silica and largely crystalline hafnia", "design": {"dopant": "Sn", "codopant": "Nd", "share": 25}, "added_cations_1e14_per_cm2": {"Nd": 1.81, "Sn": 5.44}, "method": "Learned potentials made this structure. NEP89 quenched the two films, and PET-MAD relaxed them, and then, with every mass set to 25 u, melted the middle of the stack at 5000 K, held it at 3200 K for 4.5 ps, cooled it to 1400 K in 9 ps and then to 100 K, and relaxed it. r²SCAN in our DFT code at 500 eV (PAW, Γ point, dipole correction) then relaxed it for up to 12 steps, towards 0.12 eV/Å. Atoms tagged 0 stayed where the potentials put them, and those tagged 2 moved as one body. The undoped stacks' and crystalline oxides' values were calculated beforehand in our DFT code, with the same PAW files. A threshold shift is the vacuum step of a blank, which is the same stack with a layer of HfO₂, less this stack's. The learned potential is poor for open 4f shells, so it melted La in place of Nd, and only the DFT relaxation tells the two apart. There Nd is trivalent, with its 4f electrons held in the core, so their levels are left out of the gap.", "check_against_measurements": "This method missed its check: for six elements, differences between mean shifts were 0.32 V off, where 0.25 was allowed and predicting no change gives 0.44. That supports a large change's direction, and not its size. The other quantities are unchecked. No measured shift was compared for Nd. No measured shift was compared for Sn.", "limits": "There is no silicon channel, gate metal or fixed charge, and the layer was put at the interface by hand. The potentials have no explicit long-range electrostatics. PET-MAD's energies favour large dipoles more than r²SCAN's do, so it probably exaggerates differences between layers. The slab's free faces can set its gap. The melt's height is fixed by an assumed volume for each oxide, which the added thickness mostly repeats.", "note": "This is one small glass. Its step scatters from glass to glass by 0.6 to 1.2 V, depending on the layer, so only the mean of many is a prediction. A state's shares are as our DFT code divides it among the atoms, and another division would give other shares.", "caution": "Some of these results are doubtful; see the notes after them.", "zero_of_the_shifts": "The blank only adds HfO₂ to HfO₂, which should shift nothing, yet its vacuum step lies 0.26 ± 0.05 V from that of the stack with no layer, for an unknown cause. So the zero of these shifts is unsure by about that much, and those from the blank were mostly more negative than the measured ones. This layer's mean shift is negative from the blank and positive from the stack with no layer, so the calculation doesn't show which way it moves a threshold.", "threshold_shift_of_all_cells_V": {"mean": -0.174, "standard_error": 0.07, "cells": 122, "mean_from_the_stack_with_no_layer": 0.072}, "r2SCAN": {"vacuum_step_hafnia_less_silica_eV": -0.331, "slab_gap_eV": 3.109, "highest_filled_state_shares": {"Si": 0.0, "O": 0.96, "Hf": 0.04, "Nd": 0.0, "Sn": 0.0}, "lowest_empty_state_shares": {"Si": 0.05, "O": 0.58, "Hf": 0.05, "Nd": 0.01, "Sn": 0.31}, "threshold_shift_V": -1.062, "largest_force_left_eV_per_angstrom": 0.032, "dopants": {"Nd": {"effective_coordination_number": 4.32, "oxygen_bond_angstrom": 2.349, "share_of_its_oxygens_on_Si": 0.44, "share_of_its_oxygens_on_Hf": 0.56}, "Sn": {"effective_coordination_number": 5.29, "oxygen_bond_angstrom": 2.039, "share_of_its_oxygens_on_Si": 0.39, "share_of_its_oxygens_on_Hf": 0.57}}, "Si_O_Si_bridges": 42, "oxygens_on_one_Si": 11, "O_O_bonds": 0}, "structure_from_the_learned_potentials": {"cell_angstrom": [10.5, 10.5, 29.0], "elements": "Si O O O O O O O O O Si Si O Si O O O O O Si O O Si Si Si O O Si O O O O O Si Si Si Si O O O Si O Si O O Si O Si O O O O O O O Si Si O O Si O Si Si O O Si O O O O O Si Hf Hf O Hf Hf O O O Hf O Hf O O O O O O O O O O O Hf Hf O O O O O O O O O O O Hf O O O Hf O Hf Hf O Hf O O Hf O Hf Hf O O Hf O O Hf O O Hf Hf O Hf O O O Hf O Hf O O Hf O Nd O O O Sn Sn O O O Sn Sn O Sn O O O Sn O O O Nd O", "tags": "01001000000011111010000110011010001111010101011010101011001001100001111011121212221222222221112211222112122112121211121212221112211121211112122111111111111111111111111", "positions_angstrom": [[1.001, 0.464, 6.067], [0.656, 9.004, 9.758], [0.733, 9.462, 5.44], [10.414, 1.648, 5.726], [6.452, 8.31, 15.364], [9.079, 9.995, 8.404], [3.467, 5.588, 7.279], [7.79, 6.24, 5.079], [2.524, 7.428, 5.454], [0.857, 7.606, 7.392], [3.625, 1.691, 6.531], [9.263, 5.832, 5.662], [9.789, 2.874, 11.552], [6.551, 9.501, 14.229], [7.708, 1.531, 12.576], [10.126, 6.75, 15.252], [7.464, 6.78, 11.218], [1.061, 4.887, 7.629], [1.517, 9.761, 12.085], [0.24, 6.236, 8.022], [2.949, 3.075, 7.017], [9.174, 3.035, 7.759], [0.988, 7.881, 5.79], [8.198, 5.338, 11.127], [4.221, 5.8, 9.996], [4.939, 6.402, 5.131], [7.831, 2.153, 5.701], [0.658, 1.997, 11.191], [0.368, 6.186, 9.632], [4.55, 7.909, 7.211], [4.786, 1.892, 10.062], [6.599, 3.22, 7.759], [0.977, 0.293, 7.673], [2.572, 4.368, 7.892], [8.152, 2.637, 11.488], [0.095, 10.313, 8.979], [1.495, 6.131, 10.852], [7.309, 9.171, 10.261], [10.41, 6.859, 5.069], [7.036, 8.806, 12.849], [3.802, 6.824, 6.246], [7.773, 2.281, 9.937], [9.294, 2.764, 6.135], [8.145, 4.799, 9.532], [5.089, 1.95, 5.863], [7.85, 8.322, 11.544], [3.419, 4.389, 9.291], [7.906, 3.385, 8.736], [1.918, 2.499, 10.297], [3.947, 0.714, 7.764], [7.738, 10.488, 14.774], [9.305, 6.053, 7.286], [10.481, 0.905, 10.169], [6.349, 5.993, 7.241], [2.889, 6.689, 10.181], [8.608, 1.039, 13.862], [7.565, 9.588, 8.735], [6.233, 4.165, 5.304], [1.078, 7.288, 11.889], [6.339, 5.727, 5.634], [6.504, 0.295, 8.509], [5.12, 1.023, 8.843], [0.516, 8.723, 11.378], [2.498, 0.951, 5.619], [7.126, 8.416, 7.716], [6.422, 2.822, 6.172], [9.533, 4.225, 5.409], [9.567, 5.54, 11.931], [5.366, 6.783, 9.381], [4.305, 2.397, 12.746], [5.19, 10.327, 14.092], [5.906, 7.376, 7.946], [0.496, 2.111, 18.417], [8.654, 3.752, 19.348], [9.044, 2.227, 14.887], [8.789, 7.056, 23.502], [5.043, 7.414, 20.104], [1.785, 8.31, 21.918], [3.141, 6.807, 19.901], [1.788, 0.335, 22.112], [3.538, 9.722, 22.401], [5.288, 8.31, 21.92], [5.492, 10.292, 18.815], [0.041, 5.906, 23.925], [3.538, 3.099, 23.873], [8.788, 5.583, 22.116], [0.038, 8.346, 23.874], [5.286, 3.059, 21.916], [7.034, 3.098, 23.872], [7.037, 8.348, 23.877], [3.539, 0.659, 23.926], [7.205, 0.372, 17.859], [1.936, 0.822, 18.096], [0.076, 9.627, 20.226], [3.538, 4.471, 22.401], [0.038, 9.721, 22.404], [9.732, 0.632, 17.459], [1.313, 1.964, 12.706], [0.038, 3.098, 23.871], [7.037, 0.659, 23.931], [1.788, 3.061, 21.916], [7.01, 9.862, 20.215], [0.492, 6.868, 19.916], [3.539, 5.908, 23.929], [1.849, 3.645, 18.052], [8.787, 8.31, 21.92], [5.29, 0.334, 22.112], [1.374, 7.282, 16.002], [4.703, 5.9, 16.127], [5.287, 5.585, 22.113], [7.042, 3.145, 17.98], [7.037, 9.721, 22.406], [1.554, 8.599, 17.738], [1.789, 7.055, 23.5], [5.172, 3.359, 19.692], [9.555, 3.208, 17.489], [2.432, 10.131, 16.646], [8.787, 0.334, 22.117], [1.975, 6.114, 17.616], [5.288, 1.806, 23.5], [3.485, 4.288, 20.33], [8.788, 1.806, 23.501], [5.287, 7.056, 23.502], [7.036, 5.909, 23.926], [6.913, 6.836, 20.37], [1.742, 8.457, 19.734], [4.826, 1.506, 19.327], [0.038, 0.658, 23.927], [1.789, 1.808, 23.499], [7.441, 5.141, 15.821], [3.119, 8.225, 15.534], [1.789, 5.21, 19.509], [7.036, 4.472, 22.401], [4.419, 9.92, 17.074], [0.039, 4.471, 22.401], [8.785, 8.4, 18.541], [5.598, 7.99, 18.268], [6.934, 4.139, 20.327], [8.822, 10.354, 19.201], [1.791, 5.586, 22.11], [8.835, 7.109, 20.005], [3.534, 8.349, 23.871], [8.787, 3.06, 21.918], [5.957, 4.088, 16.437], [9.44, 1.775, 19.706], [8.317, 6.983, 16.562], [2.739, 0.901, 14.991], [1.904, 5.43, 15.108], [6.329, 2.229, 15.568], [3.01, 4.653, 16.624], [8.153, 1.808, 16.697], [3.826, 9.29, 20.081], [8.714, 5.657, 18.647], [7.485, 4.061, 11.889], [3.502, 3.278, 11.236], [1.245, 0.214, 13.762], [0.084, 4.217, 20.125], [4.813, 7.875, 16.417], [9.845, 0.259, 13.282], [1.789, 4.779, 11.712], [4.104, 3.367, 15.56], [4.597, 1.695, 14.515], [9.418, 8.645, 11.682], [0.964, 9.448, 15.318], [4.716, 4.911, 11.239], [0.167, 4.7, 13.628], [4.632, 4.317, 18.022]]}, "structure_after_r2SCAN": {"cell_angstrom": [10.5, 10.5, 29.0], "elements": "Si O O O O O O O O O Si Si O Si O O O O O Si O O Si Si Si O O Si O O O O O Si Si Si Si O O O Si O Si O O Si O Si O O O O O O O Si Si O O Si O Si Si O O Si O O O O O Si Hf Hf O Hf Hf O O O Hf O Hf O O O O O O O O O O O Hf Hf O O O O O O O O O O O Hf O O O Hf O Hf Hf O Hf O O Hf O Hf Hf O O Hf O O Hf O O Hf Hf O Hf O O O Hf O Hf O O Hf O Nd O O O Sn Sn O O O Sn Sn O Sn O O O Sn O O O Nd O", "tags": "01001000000011111010000110011010001111010101011010101011001001100001111011121212221222222221112211222112122112121211121212221112211121211112122111111111111111111111111", "positions_angstrom": [[1.001, 0.464, 6.067], [0.662, 8.989, 9.7], [0.733, 9.462, 5.44], [10.414, 1.648, 5.726], [6.422, 8.319, 15.285], [9.079, 9.995, 8.404], [3.467, 5.588, 7.279], [7.79, 6.24, 5.079], [2.524, 7.428, 5.454], [0.857, 7.606, 7.392], [3.625, 1.691, 6.531], [9.263, 5.832, 5.662], [9.718, 2.881, 11.51], [6.54, 9.516, 14.164], [7.605, 1.507, 12.47], [9.994, 6.654, 15.07], [7.446, 6.774, 11.196], [1.061, 4.887, 7.629], [1.525, 9.768, 11.971], [0.24, 6.236, 8.022], [2.949, 3.075, 7.017], [9.174, 3.035, 7.759], [0.988, 7.881, 5.79], [8.185, 5.339, 11.114], [4.202, 5.815, 10.01], [4.939, 6.402, 5.131], [7.831, 2.153, 5.701], [0.598, 2.041, 11.112], [0.341, 6.192, 9.63], [4.55, 7.909, 7.211], [4.767, 1.973, 9.997], [6.599, 3.22, 7.759], [0.977, 0.293, 7.673], [2.572, 4.368, 7.892], [8.082, 2.644, 11.444], [0.09, 10.309, 8.963], [1.456, 6.113, 10.864], [7.292, 9.162, 10.247], [10.41, 6.859, 5.069], [7.075, 8.814, 12.816], [3.802, 6.824, 6.246], [7.738, 2.269, 9.902], [9.294, 2.764, 6.135], [8.133, 4.798, 9.52], [5.089, 1.95, 5.863], [7.856, 8.307, 11.51], [3.429, 4.396, 9.282], [7.906, 3.385, 8.736], [1.841, 2.555, 10.21], [3.947, 0.714, 7.764], [7.715, 10.533, 14.695], [9.305, 6.053, 7.286], [10.446, 0.906, 10.136], [6.349, 5.993, 7.241], [2.85, 6.672, 10.172], [8.56, 1.052, 13.718], [7.565, 9.588, 8.735], [6.233, 4.165, 5.304], [1.082, 7.296, 11.879], [6.339, 5.727, 5.634], [6.504, 0.295, 8.509], [5.119, 1.032, 8.842], [0.52, 8.702, 11.312], [2.498, 0.951, 5.619], [7.126, 8.416, 7.716], [6.422, 2.822, 6.172], [9.533, 4.225, 5.409], [9.559, 5.54, 11.893], [5.347, 6.788, 9.378], [4.217, 2.293, 12.604], [5.162, 10.298, 13.986], [5.906, 7.376, 7.946], [0.317, 2.115, 18.194], [8.448, 3.767, 19.105], [9.008, 2.288, 14.672], [8.549, 7.077, 23.219], [4.81, 7.389, 19.851], [1.545, 8.332, 21.635], [2.894, 6.816, 19.68], [1.548, 0.357, 21.83], [3.298, 9.744, 22.119], [5.047, 8.332, 21.637], [5.289, 10.297, 18.567], [-0.199, 5.928, 23.643], [3.298, 3.121, 23.59], [8.548, 5.605, 21.833], [-0.202, 8.367, 23.592], [5.046, 3.081, 21.634], [6.794, 3.12, 23.589], [6.797, 8.37, 23.594], [3.299, 0.681, 23.643], [6.997, 0.413, 17.607], [1.716, 0.763, 17.894], [-0.164, 9.62, 19.943], [3.298, 4.492, 22.119], [-0.202, 9.742, 22.121], [9.543, 0.646, 17.197], [1.243, 2.003, 12.629], [-0.202, 3.119, 23.588], [6.797, 0.68, 23.648], [1.548, 3.082, 21.634], [6.799, 9.877, 19.946], [0.267, 6.877, 19.613], [3.298, 5.93, 23.646], [1.676, 3.627, 17.796], [8.547, 8.332, 21.637], [5.05, 0.356, 21.829], [1.263, 7.247, 15.728], [4.564, 5.887, 15.822], [5.047, 5.606, 21.83], [6.878, 3.163, 17.72], [6.797, 9.743, 22.123], [1.397, 8.532, 17.467], [1.549, 7.077, 23.217], [4.95, 3.366, 19.433], [9.392, 3.228, 17.253], [2.284, 10.088, 16.462], [8.547, 0.356, 21.834], [1.861, 6.097, 17.355], [5.048, 1.828, 23.217], [3.265, 4.298, 20.051], [8.548, 1.828, 23.219], [5.047, 7.078, 23.219], [6.796, 5.931, 23.643], [6.693, 6.849, 20.124], [1.52, 8.469, 19.478], [4.613, 1.524, 19.013], [-0.202, 0.68, 23.644], [1.549, 1.829, 23.217], [7.306, 5.145, 15.559], [3.005, 8.201, 15.263], [1.576, 5.227, 19.248], [6.796, 4.493, 22.118], [4.269, 9.911, 16.812], [-0.201, 4.493, 22.118], [8.541, 8.415, 18.259], [5.372, 7.962, 18.027], [6.708, 4.152, 20.047], [8.599, 10.37, 18.927], [1.55, 5.607, 21.827], [8.604, 7.152, 19.747], [3.294, 8.371, 23.589], [8.547, 3.082, 21.635], [5.826, 4.123, 16.18], [9.241, 1.777, 19.454], [8.213, 6.954, 16.352], [2.642, 0.874, 14.841], [1.772, 5.355, 14.876], [6.254, 2.272, 15.294], [2.884, 4.624, 16.404], [7.995, 1.842, 16.465], [3.602, 9.305, 19.794], [8.504, 5.676, 18.403], [7.445, 4.07, 11.864], [3.416, 3.322, 11.198], [1.164, 0.22, 13.613], [-0.121, 4.222, 19.854], [4.684, 7.843, 16.16], [9.774, 0.269, 13.1], [1.743, 4.752, 11.704], [3.972, 3.309, 15.381], [4.504, 1.639, 14.384], [9.426, 8.606, 11.607], [0.836, 9.414, 15.099], [4.668, 4.932, 11.263], [0.013, 4.546, 13.6], [4.489, 4.386, 17.779]]}, "notes_on_the_results": {"known_limit": "Where our DFT code holds a lanthanide's 4f shell in the core, it uses pslibrary's PAW files with an added f projector. That projector was set by agreement with VASP, so a repeat in VASP isn't wholly independent. "}, "run_times": ["melt and quench of 2 cells with the learned potential PET-MAD, 64 runs (167 atoms): 2,183 to 5,127 s each on 4 vCPUs (AMD EPYC, Intel Xeon).", "r²SCAN relaxation in our DFT code, 128 runs (167 atoms): 126 to 1,354 s each on 16 vCPUs (AMD EPYC, Intel Xeon).", "HSE06 single point in our DFT code, 3 runs (167 atoms): 932 to 1,155 s each on 16 vCPUs (Intel Xeon)."]}